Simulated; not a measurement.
{"formula": "AgCrHfS4", "space_group": "P2/m", "property": "magnetic ground state among collinear orders", "method": {"name": "r²SCAN", "program": "dft", "known_error": "On insulators without a U in our tests, it told rightly whether a magnet has a net moment or is an antiferromagnet in 124 of 135, missed measured ordered moments by 0.4 μB on average, and gave an order to 9 of 22 that really have none. Its competing phases and elements may have used any of our builds. Put on one zero, their energies agreed within 0.13 meV per atom in nine of ten, but about one magnetic run in fifty ended in another state."}, "notes": ["The moments are spins alone, and a site's is that within a sphere whose radius is about 0.4 of its atom's shortest bond.", "A label such as S2 counts that element's sites, in the structure's order.", "The values with spin–orbit coupling rest on a further run, with no atom moved and the spins started along c. All the others leave it out."], "caution": "Some of these results are doubtful; see the notes after them.", "structure": {"cell": {"a": 6.148, "b": 3.594, "c": 6.464, "beta": 90.88}, "sites": [["Ag", "1a", 0, 0, 0], ["Cr", "1c", 0, 0, 0.5], ["Hf", "1h", 0.5, 0.5, 0.5], ["S", "2m", 0.3226, 0, 0.2795], ["S", "2n", 0.1581, 0.5, 0.7131]], "relaxed_in": "r²SCAN", "starting_structure": "a calculated one from the Materials Project"}, "values": {"magnetic_order": "antiferromagnetic", "kind_of_order_is_decided_in_this_method": true, "net_moment_μB_per_formula_unit": 0.0, "site_moments_μB": {"Cr": [2.78, -2.78], "S2": [0.04, -0.04]}, "with_spin_orbit": {"sizes_of_spin_moments_μB": {"Cr": 2.78}}, "without_it_on_the_same_k_points": {"sizes_of_spin_moments_μB": {"Cr": 2.78}}, "list_of_orders": [{"order": "the ground state's order (spins opposed in none of the Cr–Cr pairs at 3.59 Å, all at 6.15 Å and all at 6.46 Å)", "energy_meV_per_magnetic_atom": -10.0}, {"order": "spins opposed in none of the Cr–Cr pairs at 3.59 Å, all at 6.15 Å and none at 6.46 Å", "energy_meV_per_magnetic_atom": -8.2}, {"order": "spins opposed in none of the Cr–Cr pairs at 3.59 Å, none at 6.15 Å and all at 6.46 Å", "energy_meV_per_magnetic_atom": -1.8}, {"order": "parallel spins", "energy_meV_per_magnetic_atom": 0}, {"order": "spins opposed in all of the Cr–Cr pairs at 3.59 Å, none at 6.15 Å and none at 6.46 Å", "energy_meV_per_magnetic_atom": 12.9}]}, "ground_state": {"method": "r²SCAN", "program": "dft", "energy_above_hull_meV_per_atom": 24}, "notes_on_the_results": {"notes": ["By their coarse meshes of k-points, the list's energies can be several meV off.", "Another structure of this formula, one from the Materials Project in space group Imma, lies 20 meV per atom below the crystal.", "Spins are parallel out to 3.59 Å, and opposed in all of the Cr–Cr pairs at 6.15 Å and in all at 6.46 Å. The spins form alternating (1 0 −1) layers, 4.5 Å apart.", "This is the lowest state found from ten collinear starts. The list's distances and energies, per Cr, are from rougher runs with fewer k-points, on the structure relaxed from parallel spins. With the full k-points, and relaxed only where that promised a gain, this state lies 9.9 meV per Cr below parallel spins. Relaxing this order promised next to no gain, so its structure is the one to which the parallel start relaxed. The list leaves out further states, from +3.0 up.", "Without a U, the gap in r²SCAN of a compound with moments on an open d shell can be several times too narrow."]}}